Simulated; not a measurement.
{"formula": "Sc3ZrCo4", "space_group": "P4/mmm", "property": "electric field gradients and quadrupole couplings", "method": {"name": "r²SCAN", "program": "dft", "known_error": "In our tests on 74 crystals, none a known magnet or with a U, 83 quadrupole couplings lay typically 10% from the measured ones, but small ones can be far off, and in four salts with nearly degenerate d orbitals Fe's Mössbauer splittings were mostly 1.6 to 3 times too large."}, "notes": ["The gradients are for atoms at rest. Vzz is the tensor's principal value of largest size. A coupling is the size of eQVzz/h, for the isotope's tabulated quadrupole moment Q (Stone, IAEA, INDC(NDS)-0833, 2021). A site's number counts its element's sites in the structure's order.", "The gradients are those of the magnetic state, whose order, uneven filling of the orbitals or slight distortion can give a site a gradient or an asymmetry that the structure's symmetry forbids. Where it makes a site's atoms differ, the largest is given. An NQR line leaves out the hyperfine field of that order, which would split it.", "The remaining notes are on the crystal's structure and ground state.", "r²SCAN can give a metal moments that are too large, or that the real one lacks, and can choose the wrong order."], "caution": "Some of these results are doubtful; see the notes after them.", "structure": {"cell": {"a": 4.465, "c": 6.313}, "sites": [["Sc", "1a", 0, 0, 0], ["Sc", "1b", 0, 0, 0.5], ["Sc", "1c", 0.5, 0.5, 0], ["Zr", "1d", 0.5, 0.5, 0.5], ["Co", "4i", 0, 0.5, 0.2531]], "relaxed_in": "r²SCAN", "starting_structure": "a calculated one from the Alexandria database"}, "values": {"sites": {"Sc1": {"Vzz_1e21_V_per_m2": -0.02}, "Sc2": {"Vzz_1e21_V_per_m2": 0.22, "asymmetry": 0.0, "Vzz_axis": "along c", "isotope": "45Sc", "quadrupole_coupling_size_MHz": 1.18, "highest_NQR_line_MHz": 0.252}, "Sc3": {"Vzz_1e21_V_per_m2": -0.21, "asymmetry": 0.0, "Vzz_axis": "along c", "isotope": "45Sc", "quadrupole_coupling_size_MHz": 1.11, "highest_NQR_line_MHz": 0.238}, "Zr": {"Vzz_1e21_V_per_m2": 0.03}, "Co": {"Vzz_1e21_V_per_m2": 0.39, "asymmetry": 0.99, "isotope": "59Co", "quadrupole_coupling_size_MHz": 3.92, "highest_NQR_line_MHz": 0.751}}}, "ground_state": {"method": "r²SCAN", "program": "dft", "energy_above_hull_meV_per_atom": 0, "magnetic_order": "ferromagnetic"}, "notes_on_the_results": {"notes": ["At Sc1, a coarser mesh of k-points changes the gradient by 151%.", "At Sc2, a coarser mesh of k-points changes the gradient by 9%.", "At Zr and Co, a coarser mesh of k-points may change the gradient by up to a quarter, or by 0.04 × 10²¹ V/m² where it is small.", "At Sc1 the asymmetry comes out as 0.00, with Vzz along c, and 45Sc's coupling and highest NQR line as 0.09 and 0.019 MHz. Only Vzz is given as a value, and it shows only that the gradient is near zero, since in a metal so small a one may be mostly the k-mesh's noise.", "At Zr the asymmetry comes out as 0.00, and 91Zr's coupling and highest NQR line as 0.137 and 0.041 MHz. Only Vzz is given as a value, and it shows only that the gradient is near zero, since in a metal so small a one may be mostly the k-mesh's noise.", "Where the asymmetry is near 1, Vzz's sign and axis say little."]}, "run_times": {"this_property": ["r²SCAN single point with electric field gradients, 2 runs (8 atoms, spin-polarised): 39 s (1,372 k-points) and 62 s (2,916 k-points) on 16 vCPUs (AMD EPYC)."]}}